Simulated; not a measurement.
{"formula": "Nb2Ru5SiB2", "space_group": "P4/mbm", "property": "Mössbauer parameters", "of": {"nucleus": "99Ru"}, "method": {"name": "r²SCAN", "program": "dft", "known_error": "In our tests its isomer shifts missed 11 measured ones by 0.06 mm/s on average, of a range of 1.9."}, "notes": ["The parameters are for atoms at rest. Velocities are for the γ ray of 89.4 keV. The coupling is eQVzz, for the excited level's tabulated quadrupole moment Q of +231 mb (Stone, IAEA, INDC(NDS)-0833, 2021). A site's number counts its element's sites in the structure's order.", "The isomer shift is against Ru metal, from the density at the nucleus by a straight line that is fitted to the measured shifts of 11 sites. Four of those are complex ions, which we calculated in salts of our own choice. We haven't compared this nucleus's calculated couplings with measured ones."], "values": {"sites": {"Ru1": {"isomer_shift_mm_per_s": -0.07, "quadrupole_coupling_mm_per_s": 0.34, "Vzz_1e21_V_per_m2": 4.44, "asymmetry": 0.26, "Vzz_axis": "along c"}, "Ru2": {"isomer_shift_mm_per_s": -0.24, "quadrupole_coupling_mm_per_s": -0.22, "Vzz_1e21_V_per_m2": -2.82, "asymmetry": 0.15, "Vzz_axis": "at right angles to c"}}, "mean_isomer_shift_mm_per_s": -0.2}, "structure": {"cell": {"a": 9.218, "c": 2.941}, "sites": [["Nb", "4g", 0.1768, 0.6768, 0], ["Ru", "2c", 0, 0.5, 0.5], ["Ru", "8j", 0.0671, 0.2113, 0.5], ["Si", "2a", 0, 0, 0], ["B", "4g", 0.3754, 0.8754, 0]], "relaxed_in": "r²SCAN", "starting_structure": "a calculated one from the Alexandria database"}, "ground_state": {"method": "r²SCAN", "program": "dft", "energy_above_hull_meV_per_atom": 0, "magnetic_order": "none"}, "notes_on_the_results": {"notes": ["By Löwdin's projections, Ru1's d orbitals hold 7.21 electrons, and dxy + dx²−y² − (dxz + dyz)/2 − dz² is +0.07, with z along the axis of Vzz; Ru2's d orbitals hold 7.34 electrons, and dxy + dx²−y² − (dxz + dyz)/2 − dz² is −0.03, with z along the axis of Vzz. These counts move charge from anions to cations, so they compare only between sites with like neighbours, and to about 0.03 electron. A positive imbalance makes Vzz more positive, but uneven p orbitals, which aren't counted, often outweigh it."]}, "run_times": {"this_property": ["r²SCAN single point with electric field gradients, 2 runs (20 atoms): 11 s (352 k-points) and 17 s (750 k-points) on 16 vCPUs (AMD EPYC).", "r²SCAN single point (20 atoms, 352 k-points): 17 s on 16 vCPUs (AMD EPYC).", "Together these used 12 vCPU-minutes."]}}